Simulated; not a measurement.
{"formula": "CuNiMnTe3", "space_group": "P2_1/m", "property": "relaxed structure and formation energy", "method": {"name": "r²SCAN+rVV10", "program": "dft", "known_error": "On layered crystals in our tests, it missed measured formation enthalpies by 0.08 eV per atom and volumes by 1.9% on average. Its competing phases and elements may have used any of our builds. Put on one zero, their energies agreed within 0.13 meV per atom in nine of ten, but about one magnetic run in fifty ended in another state."}, "notes": ["A learned potential took the relaxation's first steps, and DFT finished it. No distortion of lower symmetry was looked for, except any that an order of spins or orbitals brings, so the crystal may be unstable against one.", "The values with spin–orbit coupling rest on a further run, with no atom moved and the spins started along c. All the others leave it out.", "The hull is built from a list of measured and predicted phases of these elements, in the same method. Most of those were relaxed by a learned potential and then loosely by DFT, which in a few left the potential's cell as it was.", "In our tests the cohesive energies of 22 transition metals missed by 0.4 eV per atom on average, and a compound carries its elements' errors in proportion.", "The states at the Fermi level are averaged over about 0.1 eV.", "A label such as Te1 counts that element's sites, in the structure's order.", "Our list of phases has no other structure of this formula, so none was compared.", "r²SCAN+rVV10 can give a metal moments that are too large, or that the real one lacks, and can choose the wrong order."], "caution": "Some of these results are doubtful; see the notes after them.", "values": {"formation_energy_eV_per_atom": -0.24, "energy_above_hull_meV_per_atom": 71, "cohesive_energy_eV_per_atom": 3.58, "band_gap_eV": 0.0, "states_at_fermi_level_per_eV_per_atom": 0.44, "unenhanced_sommerfeld_coefficient_mJ_per_K2_per_mol_of_atoms": 1.03, "density_g_per_cm3": 6.73, "volume_Å3_per_atom": 23.04, "magnetic_order": "ferrimagnetic", "kind_of_order_is_decided_in_this_method": false, "net_moment_μB_per_formula_unit": 2.75, "formation_energy_with_spin_orbit_eV_per_atom": -0.236, "band_gap_with_spin_orbit_eV": 0.0, "states_at_fermi_level_with_spin_orbit_per_eV_per_atom": 0.44, "dimensions_of_bonding": 2, "is_polar": false, "nearest_neighbours_Å": {"Ni–Te": 2.51, "Cu–Cu": 2.58, "Cu–Te": 2.59, "Mn–Te": 2.68}, "neighbours": {"Cu": "2 Cu at 2.58 Å, 4 Te (1 at 2.59, 2 at 2.60 and 1 at 2.66 Å) and 3 Mn (1 at 2.80 and 2 at 2.82 Å) [CuTe₄ tetrahedron, angles 93 to 121°]", "Ni": "4 Te (2 at 2.51, 1 at 2.53 and 1 at 2.54 Å), 2 Ni at 2.60 Å and 2 Mn at 2.99 Å [NiTe₄ tetrahedron, angles 94 to 118°]", "Mn": "5 Te (1 at 2.68, 2 at 2.73 and 2 at 2.83 Å), 3 Cu (1 at 2.80 and 2 at 2.82 Å) and 2 Ni at 2.99 Å", "Te1": "3 Ni (2 at 2.51 and 1 at 2.53 Å) and 1 Mn at 2.68 Å", "Te2": "3 Cu (2 at 2.60 and 1 at 2.66 Å) and 2 Mn at 2.83 Å", "Te3": "1 Ni at 2.54 Å, 1 Cu at 2.59 Å and 2 Mn at 2.73 Å"}, "shortest_distances_of_other_pairs_Å": {"Mn–Mn": 3.78}, "lowest_mixture_of_other_formulas": [{"formula": "NiTe2", "space_group": "P-3m1", "share_of_atoms": 0.5, "formation_energy_eV_per_atom": -0.245, "structure_is_from": "the Materials Project"}, {"formula": "MnTe", "space_group": "P4/nmm", "share_of_atoms": 0.333, "formation_energy_eV_per_atom": -0.568, "structure_is_from": "our own calculations"}, {"formula": "Cu", "share_of_atoms": 0.167}], "energy_above_that_mixture_meV_per_atom": 71}, "structure": {"cell": {"a": 7.436, "b": 3.78, "c": 10.135, "beta": 103.91}, "sites": [["Cu", "2e", 0.0424, 0.25, 0.4266], ["Ni", "2e", 0.5803, 0.25, 0.0814], ["Mn", "2e", 0.2231, 0.25, 0.7029], ["Te", "2e", 0.5828, 0.25, 0.8324], ["Te", "2e", 0.7162, 0.25, 0.4902], ["Te", "2e", 0.9309, 0.25, 0.1639]], "relaxed_in": "r²SCAN+rVV10", "before_relaxation": {"source": "a calculated one from the Open Quantum Materials Database", "space_group": "P2_1/m", "cell": {"a": 7.507, "b": 3.719, "c": 10.089, "beta": 105.07}, "sites": [["Cu", "2e", 0.0448, 0.25, 0.4272], ["Ni", "2e", 0.5945, 0.25, 0.088], ["Mn", "2e", 0.2236, 0.25, 0.7094], ["Te", "2e", 0.5792, 0.25, 0.833], ["Te", "2e", 0.7086, 0.25, 0.4775], ["Te", "2e", 0.9414, 0.25, 0.1618]]}}, "notes_on_the_results": {"notes": ["Through its 4 Te, Cu shares edges with 2 Cu and 3 Mn, and corners with 2 Cu (Cu–Te–Cu 93°), 1 Ni and 2 Mn. Through its 4 Te, Ni shares edges with 2 Ni and 2 Mn, and corners with 1 Cu, 2 Ni (Ni–Te–Ni 98°) and 1 Mn. Through its 5 Te, Mn shares edges with 3 Cu, 2 Ni and 2 Mn, and corners with 2 Cu and 1 Ni.", "The strongest bonds, judged by their lengths, form layers, and the shortest contact between those is Te–Te at 3.78 Å.", "The formation energy is relative to fcc Cu, ferromagnetic fcc Ni, antiferromagnetic δ-Mn (lower in r²SCAN+rVV10 than its usual form) and trigonal Te.", "The MnTe in the mixture lies 12 meV per atom below its usual form, which is in space group P6_3/mmc (COD 1537607).", "The magnetic order is undecided, since the lowest states are too close to rank with confidence."]}, "run_times": {"relaxation_and_ground_state": ["The learned potential PET-OMat, first guess at the structure, which DFT may not use (12 atoms): 8 s on 4 vCPUs (Intel Xeon).", "r²SCAN+rVV10 single point (12 atoms, 36 k-points, spin-polarised): 1.9 min on 4 vCPUs (Intel Xeon).", "r²SCAN+rVV10 relaxation, 8 runs (spin-polarised): from 42 s (12 atoms, 140 k-points, 9 steps) to 4.6 min (48 atoms, 120 k-points, 5 steps) on 16 vCPUs, summing to 18 min.", "r²SCAN+rVV10 single point, 30 runs (spin-polarised, light settings): from 14 s (12 atoms, 168 k-points) to 3.2 min (24 atoms, 100 k-points) on 16 vCPUs (Intel Xeon), summing to 30 min.", "r²SCAN+rVV10 single point with band energies (12 atoms, 480 k-points, bands at 252 k-points, spin-polarised): 1.8 min on 16 vCPUs (Intel Xeon).", "r²SCAN+rVV10 single point with density of states (12 atoms, 72 k-points, 576-point k-mesh for the density of states, spin-polarised): 40 s on 16 vCPUs (Intel Xeon).", "r²SCAN+rVV10+SOC single point with density of states (12 atoms, 72 k-points, 576-point k-mesh for the density of states): 2.4 min on 16 vCPUs (Intel Xeon).", "Together these used 14 vCPU-hours."]}}